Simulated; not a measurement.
{"formula": "SrCaCuAs2", "space_group": "Cmc2_1", "property": "plasma frequency and Fermi velocity", "method": {"name": "r²SCAN", "program": "The DFT code and BoltzTraP2 26.3.1", "known_error": "In our tests on 28 metals, its plasma frequencies missed the measured ones by 13% in the median and were mostly too high, most of all in the magnets Fe and FeSn, at 1.7 and 2.6 times the measured."}, "notes": ["BoltzTraP2 interpolated the bands from 430 irreducible k-points. The sums over the Fermi surface are at 300 K, without spin–orbit coupling. The plasma frequency is Drude's, unscreened. All electrons are taken to have one mean free path λ, which isn't calculated. Correlations that make electrons heavier are left out."], "values": {"plasma_frequency_eV": 2.39, "rms_fermi_velocity_1e5_m_per_s": 3.03, "resistivity_times_mean_free_path_1e-16_ohm_m2": 27.9, "lowest_plasma_frequency_eV": 1.63, "highest_plasma_frequency_eV": 3.13, "resistivity_times_mean_free_path_along_best_axis_1e-16_ohm_m2": 17.5, "resistivity_times_mean_free_path_along_worst_axis_1e-16_ohm_m2": 56.0}, "structure": {"cell": {"a": 4.261, "b": 16.158, "c": 7.073}, "sites": [["Sr", "4a", 0, 0.2088, 0], ["Ca", "4a", 0, 0.0228, 0.3057], ["Cu", "4a", 0, 0.4107, 0.1598], ["As", "4a", 0, 0.1554, 0.5791], ["As", "4a", 0, 0.4396, 0.5179]], "relaxed_in": "r²SCAN", "starting_structure": "a calculated one from the Open Quantum Materials Database"}, "ground_state": {"method": "r²SCAN", "program": "dft", "energy_above_hull_meV_per_atom": 92, "magnetic_order": "none"}, "notes_on_the_results": {"notes": ["The plasma frequency is 3.13 eV along a, 2.19 along c and 1.63 along b, with a root mean square of 2.39. On their own k-mesh, these sums have 0.58 states per eV and atom at the Fermi level.", "The resistivity times λ is 17.5 × 10⁻¹⁶ Ω m² along a, 30.7 along c and 56.0 along b, with a harmonic mean of 27.9."]}, "run_times": {"this_property": ["r²SCAN single point with band energies, 5 runs (10 atoms, 200 k-points): from 18 s (bands at 159 k-points) to 47 s (bands at 320 k-points) on 16 vCPUs, summing to 2.5 min.", "BoltzTraP2, band interpolation and Boltzmann transport, 3 runs (10 atoms, 5 bands): from 2 s (80 irreducible k-points) to 3 s (430 irreducible k-points) on 4 vCPUs (AMD EPYC), summing to 7 s.", "Together these used 40 vCPU-minutes."]}}